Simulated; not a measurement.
{"material": "amorphous Ga₃₀In₁₀Te₆₀", "nominal_atomic_percent": {"Ga": 30.0, "In": 10.0, "Te": 60.0}, "how_its_cells_were_made": "A learned potential (a NEP) cooled 6 melts of about 100 atoms (starting temperature 1200 K) at 0.7 K/ps, under 0.3 GPa, and another, PET-MAD, annealed them. VASP, in r²SCAN+rVV10 without spin, then relaxed each glass's atoms and volume at 0 K. The melts were cooled under a load, which was chosen to bring six trial glasses near their measured densities. So fast a quench leaves more disorder than a real glass has, and the composition may really crystallise or unmix.", "cell": "Number 3 of 6. One cell's values scatter about the glass's.", "atoms_in_the_cell": {"Ga": 30, "In": 10, "Te": 60}, "structure": {"method": "A learned potential's quench, last relaxed in r²SCAN+rVV10 by our DFT code.", "cubic_cell_side_angstrom": 14.937, "positions_angstrom": {"Ga": [[9.89, 3.43, 1.61], [11.42, 11.3, 1.2], [9.23, 6.65, 9.33], [10.16, 10.7, 9.27], [3.86, 13.42, 0.42], [14.16, 4.33, 4.93], [6.89, 12.87, 8.75], [14.73, 5.92, 13.4], [2.13, 9.29, 7.33], [9.33, 14.47, 2.98], [7.15, 11.34, 1.82], [4.89, 4.81, 1.69], [11.2, 2.25, 5.32], [6.27, 8.84, 9.28], [5.68, 13.61, 4.72], [0.9, 4.89, 1.53], [9.47, 0.23, 10.46], [8.18, 12.87, 13.18], [0.0, 12.33, 14.91], [14.0, 11.6, 8.19], [4.14, 0.4, 7.32], [3.22, 5.52, 13.08], [4.89, 3.13, 4.23], [1.58, 0.07, 12.08], [2.47, 3.37, 8.92], [9.76, 8.0, 2.5], [7.65, 6.49, 12.55], [0.85, 0.08, 8.91], [11.26, 3.45, 8.26], [14.52, 11.13, 3.88]], "In": [[13.03, 8.38, 9.81], [4.54, 9.1, 14.01], [12.68, 14.85, 2.25], [3.34, 10.39, 3.24], [2.4, 7.52, 10.41], [10.95, 4.46, 12.39], [5.42, 0.19, 11.57], [9.88, 5.68, 5.53], [2.54, 6.48, 4.75], [13.26, 12.9, 11.3]], "Te": [[4.01, 5.27, 10.62], [6.95, 6.67, 8.06], [0.9, 11.49, 6.31], [2.43, 11.6, 14.22], [14.76, 10.59, 10.58], [11.89, 10.79, 3.79], [2.24, 13.28, 10.26], [4.11, 2.37, 1.87], [3.5, 13.26, 3.26], [1.67, 7.81, 13.16], [3.36, 4.21, 6.06], [11.6, 4.27, 3.65], [9.14, 9.99, 0.71], [4.9, 1.85, 9.36], [8.17, 1.82, 2.67], [1.7, 0.66, 6.54], [0.69, 2.89, 3.28], [8.61, 5.78, 1.31], [1.39, 3.82, 14.04], [11.35, 14.64, 4.77], [6.43, 13.43, 0.42], [13.11, 10.59, 14.31], [13.29, 14.08, 8.66], [11.48, 2.0, 10.43], [7.99, 12.43, 4.12], [5.6, 9.26, 2.02], [12.38, 8.14, 2.42], [0.65, 2.08, 10.67], [13.41, 2.63, 6.85], [9.95, 6.79, 13.9], [14.24, 14.48, 13.41], [10.31, 8.58, 10.88], [4.78, 12.76, 7.11], [2.89, 6.55, 1.92], [11.03, 2.48, 14.41], [5.58, 5.88, 14.27], [6.05, 12.42, 11.19], [3.74, 9.83, 9.48], [9.09, 3.13, 6.72], [13.49, 2.36, 1.29], [3.57, 0.7, 13.72], [0.85, 9.43, 2.45], [8.52, 14.75, 8.12], [0.08, 13.37, 2.46], [4.02, 8.79, 5.57], [14.69, 6.82, 4.83], [8.51, 4.6, 10.89], [6.95, 8.92, 11.84], [6.04, 1.14, 5.55], [11.46, 6.07, 7.96], [6.5, 5.24, 3.69], [7.89, 10.57, 7.95], [13.47, 5.89, 0.77], [13.32, 5.62, 11.24], [10.44, 12.58, 11.15], [10.57, 13.76, 0.7], [12.0, 10.07, 7.47], [8.8, 8.13, 4.89], [0.58, 7.31, 8.31], [8.03, 0.81, 12.58]]}}, "density": {"method": "The volume that VASP's r²SCAN+rVV10 gave after the learned potential's quench.", "known_error": "It was about 4% under the measured density in 32 chalcogenide glasses and films.", "g_per_cm3": 5.43}, "thermal_conductivity": {"method": "Calculated by the harmonic theory of Allen and Feldman, in r²SCAN+rVV10 without spin, by our plane-wave PAW DFT code. That relaxed the cell's atoms again at its volume, to 0.003 eV/Å, and found its force constants by perturbation theory, at 420 eV and Γ. They were interpolated to 4×4×4 wavevectors. The long-ranged forces of the Born charges are left out in this cell, where the filled and empty levels at that k-point, which may be a defect's, lie within 0.5 eV, and the levels there are smeared by 0.05 eV. A mode's diffusivity sums its couplings to the others by the heat flux, and we gave that sum's delta function a Gaussian's standard deviation of 0.35 meV, which is four spacings of the lower half of the modes. The modes have Bose–Einstein statistics, and the structure is frozen at every temperature. Anharmonicity, the long free paths of sound waves, any electrons' heat and a film's interfaces are left out.", "known_error": "It usually reads low, and it failed its check on changes. For about 35 chalcogenide glasses and films at room temperature, it gave a median of about 0.75 of the measured value, and 0.6 to 1.15 for eight in ten. Most bulk selenides read about 0.7, as did Ge₂Sb₂Te₅, the best-measured film, while one laboratory's films and two Te-rich glasses mostly read high. It followed the changes among bulk Ge–Ga–Se glasses, but among like tellurides it did worse than assuming none. Other temperatures are unchecked, and many such glasses soften or crystallise below 600 K.", "at_300_k_w_per_m_k": 0.146, "along_x_y_and_z_at_300_k_w_per_m_k": [0.161, 0.135, 0.143], "by_temperature_w_per_m_k": {"100 K": 0.135, "150 K": 0.142, "200 K": 0.144, "250 K": 0.146, "300 K": 0.146, "400 K": 0.147, "500 K": 0.148, "600 K": 0.148}}, "run_times": ["r²SCAN+rVV10 relaxation, perturbation theory and Allen–Feldman sums in our DFT code (100 atoms): 3,896 s on 16 vCPUs (AMD EPYC)."]}